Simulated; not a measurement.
{"formula": "Mg7Si4O14(OH)2", "space_group": "C2", "property": "the elastic constants, and the bulk, shear and Young's moduli", "method": {"name": "small strains, starting from the crystal as relaxed in vdW-DF2", "program": "VASP 6.6.1", "run_in": "vdW-DF2", "as_run": ["VASP strained the relaxed crystal, in vdW-DF2."], "by_quantity": ["elastic constant C₁₁, elastic constant C₁₂, elastic constant C₁₃, elastic constant C₃₃, elastic constant C₄₄, elastic constant C₆₆: vdW-DF2; in the model cell's axes, which needn't be the real crystal's"], "in_general": "The cell is strained slightly along each independent direction, its atoms are relaxed, and the elastic constants are read from the stresses, in the ground state's own method and magnetic order. The moduli are Hill's means for a dense polycrystal at 0 K. They say how a perfect crystal gives at first, and nothing of when it yields or breaks. Our DFT code, VASP or ABINIT gives the forces and stresses, and our own scripts fit the constants to them. Outside our DFT code they also relax the atoms, and they correct VASP's stress for its cutoff.", "caveats": ["Real hydrous wadsleyite has its Mg vacancies mostly on one site, at random, with H on the O beside them. This is an ordered model of it."]}, "notes": ["VASP strained the relaxed crystal, in vdW-DF2."], "values": {"bulk_modulus_in_GPa": 126, "shear_modulus_in_GPa": 84, "Young's_modulus_in_GPa": 206}, "structure": {"cell": {"a": 10.393, "b": 11.831, "c": 5.771, "beta": 126.35}, "sites": [["Mg", "2a", 0, 0, 0], ["Mg", "2a", 0, 0.2704, 0], ["Mg", "2b", 0, -0.0087, 0.5], ["Mg", "4c", 0.22, 0.6356, 0.9797], ["Mg", "4c", 0.2252, 0.3794, -0.0558], ["H", "4c", 0.0638, 0.1679, 0.4059], ["Si", "4c", 0.1374, 0.5065, 0.3823], ["Si", "4c", 0.1351, 0.7622, 0.39], ["O", "4c", 0.0114, 0.4022, 0.2517], ["O", "4c", 0.0065, 0.8698, 0.256], ["O", "4c", 0.02, 0.1285, 0.7711], ["O", "4c", 0.0354, 0.6341, 0.2888], ["O", "4c", 0.2485, 0.5087, 0.2596], ["O", "4c", 0.2507, 0.5093, 0.7429], ["O", "4c", 0.2403, 0.7558, 0.2628], ["O", "4c", 0.2484, 0.7609, 0.7503]], "relaxed_in": "vdW-DF2", "starting_structure": "a guess, made by putting two H in place of one Mg in eight in wadsleyite from the Crystallography Open Database"}, "notes_on_the_results": {"notes": ["Elastic constants in GPa (atoms relaxed under strains of about 1%, x along a and y in the plane of a and b): C₁₁ = 233, C₁₂ = 55.8, C₁₃ = 74.0, C₂₂ = 267, C₂₃ = 60.1, C₃₃ = 261, C₄₄ = 80.1, C₅₅ = 80.1, C₆₆ = 77.7, C₁₅ = −26.8, C₂₅ = 15.9, C₃₅ = −10.7, C₄₆ = 6.6.", "A polycrystal, by Hill's mean: bulk modulus 126 GPa, shear modulus 83.9 GPa, Young's modulus 206 GPa, Poisson's ratio 0.23."]}, "run_times": {"this_calculation": ["The learned potential PET-OMat, finite-difference Hessian to precondition DFT's relaxation, 9 runs (29 atoms): 15 to 36 s each on 4 vCPUs (AMD EPYC), summing to 3.6 min.", "VASP, vdW-DF2 relaxation in a fixed cell for the elastic constants, 9 runs (29 atoms, 75 k-points): from 3.7 min (3 steps) to 14 min (4 steps) on 32 vCPUs, summing to 73 min.", "Together these used 39 vCPU-hours."]}}